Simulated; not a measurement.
{"series": "Zn between the atoms in Si, at each charge, as a scatterer of heat", "what_changes": "the charge", "about": "These values are gathered from the members' own records, and the series may have further members that aren't given here. A pair of members is compared in the methods that have both. The methods disagree on it if two put it in opposite orders, each by more than any stated margin, and it's otherwise too close to tell if one is within that margin. Signs are counted likewise. A percentage is null where the mean size is within the margin. Agreement between methods doesn't show that they're right.", "quantities": [{"quantity": "the thermal resistivity that 1e20 defects per cm³ add at 300 K, in m K/kW", "methods_and_checks": ["Each value is from VASP's force constants in that method, our T-matrix for one defect, and phono3py's Boltzmann equation, with our own sum over the three lowest branches. HSE06 and PBEsol take part of their force constants from r²SCAN, so the three aren't independent. Scattering by free carriers is left out, and for dopants that give them the measured added resistivity is typically four times r²SCAN's. For other impurities r²SCAN's is typically off by a factor of 1.6, either way. Both missed our pass mark of 1.5. Defects nearly always lower the conductivity, so the tally of signs says little here."], "members": [{"member": "a charge of +1", "r²SCAN": 7.47, "HSE06": 7.22, "PBEsol": 8.41}, {"member": "a charge of 0", "r²SCAN": 7.77, "HSE06": 7.48, "PBEsol": 8.69}], "agreement": {"all methods": {"on_each_member's_sign": {"agree": 2, "disagree": 0}, "on_each_pair's_order": {"agree": 1, "disagree": 0}}, "HSE06 against r²SCAN": {"on_each_member's_sign": {"agree": 2, "disagree": 0}, "on_each_pair's_order": {"agree": 1, "disagree": 0}, "mean_difference": -0.27, "mean_absolute_difference_as_percent_of_the_mean_size": 3.5, "mean_absolute_difference_in_changes_between_members_as_percent_of_their_mean_size": 13.3}, "PBEsol against r²SCAN": {"on_each_member's_sign": {"agree": 2, "disagree": 0}, "on_each_pair's_order": {"agree": 1, "disagree": 0}, "mean_difference": 0.93, "mean_absolute_difference_as_percent_of_the_mean_size": 12.2, "mean_absolute_difference_in_changes_between_members_as_percent_of_their_mean_size": 6.7}}}, {"quantity": "the fall in the conductivity, as a mean over directions, at 300 K with 1e20 defects per cm³, in per cent", "methods_and_checks": ["Each value is from VASP's force constants in that method, our T-matrix for one defect, and phono3py's Boltzmann equation, with our own sum over the three lowest branches. HSE06 and PBEsol take part of their force constants from r²SCAN, so the three aren't independent. Scattering by free carriers is left out, and for dopants that give them the measured added resistivity is typically four times r²SCAN's. For other impurities r²SCAN's is typically off by a factor of 1.6, either way. Both missed our pass mark of 1.5. Defects nearly always lower the conductivity, so the tally of signs says little here."], "members": [{"member": "a charge of +1", "r²SCAN": 54.3, "HSE06": 54.7, "PBEsol": 51.7}, {"member": "a charge of 0", "r²SCAN": 55.2, "HSE06": 55.6, "PBEsol": 52.5}], "agreement": {"margin": 1.0, "all methods": {"on_each_member's_sign": {"agree": 2, "disagree": 0}, "on_each_pair's_order": {"agree": 0, "disagree": 0, "too_close_to_tell": 1}}, "HSE06 against r²SCAN": {"on_each_member's_sign": {"agree": 2, "disagree": 0}, "on_each_pair's_order": {"agree": 0, "disagree": 0, "too_close_to_tell": 1}, "mean_difference": 0.4, "mean_absolute_difference_as_percent_of_the_mean_size": 0.7, "mean_absolute_difference_in_changes_between_members_as_percent_of_their_mean_size": null}, "PBEsol against r²SCAN": {"on_each_member's_sign": {"agree": 2, "disagree": 0}, "on_each_pair's_order": {"agree": 0, "disagree": 0, "too_close_to_tell": 1}, "mean_difference": -2.65, "mean_absolute_difference_as_percent_of_the_mean_size": 4.8, "mean_absolute_difference_in_changes_between_members_as_percent_of_their_mean_size": null}}}]}